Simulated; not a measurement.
{"formula": "Hg2SBrCl", "space_group": "C2/m", "property": "relaxed structure and formation energy", "method": {"name": "r²SCAN+rVV10", "program": "dft", "known_error": "On crystals of molecules or chains in our tests, it missed measured formation enthalpies by 0.07 eV per atom and volumes by 3% on average. Its competing phases and elements may have used any of our builds. Put on one zero, their energies agreed within 0.13 meV per atom in nine of ten, but about one magnetic run in fifty ended in another state."}, "notes": ["A learned potential took the relaxation's first steps, and DFT finished it. No distortion of lower symmetry was looked for, except any that an order of spins or orbitals brings, so the crystal may be unstable against one.", "The values with spin–orbit coupling rest on a further run, with no atom moved. All the others leave it out.", "The hull is built from a list of measured and predicted phases of these elements, in the same method. Most of those were relaxed by a learned potential and then loosely by DFT, which in a few left the potential's cell as it was.", "A label such as Hg1 counts that element's sites, in the structure's order.", "Our list of phases has no other structure of this formula, so none was compared.", "The gap in r²SCAN+rVV10 is typically 20 to 30% too narrow, by our tests."], "structure": {"cell": {"a": 12.994, "b": 4.283, "c": 10.886, "beta": 111.67}, "sites": [["Hg", "4i", 0.0719, 0, 0.3776], ["Hg", "4i", 0.3481, 0, 0.1676], ["S", "4i", 0.456, 0, 0.7412], ["Br", "4i", 0.1445, 0, 0.0538], ["Cl", "4i", 0.1677, 0, 0.6264]], "relaxed_in": "r²SCAN+rVV10", "before_relaxation": {"source": "a calculated one from the Alexandria database", "space_group": "C2/m", "cell": {"a": 13.709, "b": 4.317, "c": 11.845, "beta": 114.75}, "sites": [["Hg", "4i", 0.0623, 0, 0.382], ["Hg", "4i", 0.3511, 0, 0.1632], ["S", "4i", 0.4572, 0, 0.7364], ["Br", "4i", 0.1511, 0, 0.0552], ["Cl", "4i", 0.1545, 0, 0.6178]]}}, "values": {"formation_energy_eV_per_atom": -0.491, "energy_above_hull_meV_per_atom": 65, "cohesive_energy_eV_per_atom": 1.96, "band_gap_eV": 1.86, "gap_is_direct": false, "least_direct_gap_eV": 2.11, "density_g_per_cm3": 6.47, "volume_Å3_per_atom": 28.15, "magnetic_order": "none", "formation_energy_with_spin_orbit_eV_per_atom": -0.492, "band_gap_with_spin_orbit_eV": 1.86, "least_direct_gap_with_spin_orbit_eV": 2.11, "dimensions_of_bonding": 1, "is_polar": false, "nearest_neighbours_Å": {"Hg–S": 2.37, "Hg–Br": 2.47, "Hg–Cl": 2.53}, "neighbours": {"Hg1": "2 S at 2.46 Å and 2 Cl at 2.53 and 3.10 Å [HgS₂Cl trigonal plane]", "Hg2": "1 S at 2.37 Å, 3 Br (1 at 2.47 and 2 at 3.25 Å) and 2 Cl at 3.16 Å", "S": "3 Hg (1 at 2.37 and 2 at 2.46 Å)", "Br": "3 Hg (1 at 2.47 and 2 at 3.25 Å)", "Cl": "4 Hg (1 at 2.53, 1 at 3.10 and 2 at 3.16 Å)"}, "shortest_distances_of_other_pairs_Å": {"Hg–Hg": 3.65}, "lowest_mixture_of_other_formulas": [{"formula": "Hg3S2Cl2", "space_group": "I2_13", "share_of_atoms": 0.7, "formation_energy_eV_per_atom": -0.562, "structure_is_from": "the Materials Project"}, {"formula": "HgBr2", "space_group": "Cmc2_1", "share_of_atoms": 0.3, "formation_energy_eV_per_atom": -0.542, "structure_is_from": "the Materials Project"}], "energy_above_that_mixture_meV_per_atom": 65}, "notes_on_the_results": {"notes": ["Through its 2 S and 2 Cl, Hg1 shares edges with 3 Hg, and corners with 4 Hg (Hg–S/Cl–Hg 121 to 129°). Through its 1 S, 3 Br and 2 Cl, Hg2 shares edges with 6 Hg, and corners with 2 Hg (Hg–Cl–Hg 129°).", "The strongest bonds, judged by their lengths, form chains, and the shortest contact between those is Hg–Cl at 3.10 Å.", "The formation energy is relative to solid Hg, orthorhombic S₈, solid Br₂ and Cl₂ molecules.", "No moments survive from a start with parallel spins.", "The band gap is indirect, from a point near k = (0.75, 0.08, −0.42) to Γ. The least direct gap lies at Γ. Here k is in the reciprocal axes of the conventional cell."]}, "run_times": {"relaxation_and_ground_state": ["The learned potential PET-MAD, first guess at the structure, which DFT may not use (10 atoms): 11 s on 4 vCPUs (AMD EPYC).", "r²SCAN+rVV10 single point, 2 runs (10 atoms): 9 s (25 k-points) and 30 s (36 k-points, spin-polarised) on 4 vCPUs (Intel Xeon).", "r²SCAN+rVV10 relaxation, 2 runs (10 atoms): 13 s (144 k-points, 2 steps) and 16 s (36 k-points, 11 steps) on 16 vCPUs (Intel Xeon).", "r²SCAN+rVV10 single point with band energies (10 atoms, 36 k-points, bands at 74 k-points): 9 s on 16 vCPUs (Intel Xeon).", "r²SCAN+rVV10 single point with band energies (10 atoms, 36 k-points, bands at 20 k-points): 18 s on 4 vCPUs (Intel Xeon).", "r²SCAN+rVV10+SOC single point with band energies (10 atoms, 25 k-points, bands at 11 k-points): 11 s on 16 vCPUs (Intel Xeon).", "Together these used 18 vCPU-minutes."]}}